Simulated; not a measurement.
{"material": "Ga0.75Sc0.25N with Gd on 8.33% of the cation sites, stress-free", "series": ["Wurtzites with 4 Gd on cation sites, in a cell of 48 formula units, stress-free: the host changes", "Ga0.75Sc0.25N with 4 X on cation sites, in a cell of 48 formula units, stress-free: the element X changes", "Ga0.75Sc0.25N with n Gd on cation sites, in a cell of 48 formula units, stress-free: the number n changes"], "method": "Plane-wave PAW DFT in our DFT code, with static nuclei, in a neutral periodic cell of 48 formula units, Ga32Sc12Gd4N48. Structures were searched with the learned potential PET-MAD, which also proposed the steps, and relaxed on r²SCAN+rVV10's forces at the k-point (¼, ¼, ¼). Values in r²SCAN, PBEsol and LDA are each relaxed again in that functional, on its own lattice, and HSE06's are single points on the r²SCAN+rVV10 structures. Energies, gaps and charges are taken on four k-points that include Γ, after a search for lower electronic states, which also tries spin in the main method, and in the others if the gap is narrow. A gap is between the last filled and the first empty level there, a defect's included. The smooth cutoff is centred at 570 eV, or 510 eV in HSE06. The cell's size and c/a are free, and it keeps its hexagonal or cubic shape. The cations are in one fixed quasi-random arrangement. The 4f shell of Gd is held in the core. Coordinations are Hoppe's effective ones, with their weighted bond lengths. The layered structure is the wurtzite's own cell, relaxed with each column's mean buckling held at zero, so it needn't be a minimum. Rock salt and zinc blende have a quasi-random arrangement of their own. Two cells' levels are lined up by the mean electrostatic potential at their N atoms. There is no vibrational, surface or interface energy.", "known_errors": ["The checks against measurements give mean differences, for r²SCAN+rVV10 unless another method is named. Our marks were set beforehand. A value's is in brackets, and changes between compositions or stresses have to be within 50% of their size, with 80% going the right way.", "The lattice constant a, against AlScN and GaScN films: 0.8% off on 13 values (mark 1%); the changes are 31% off; 9 of 9 go the right way. This met our marks.", "The ratio c/a, against AlScN, AlBN, GaScN and ZnMgO films: 0.9% off on 20 values (mark 1.5%); the changes are 33% off; 12 of 12 go the right way. This met our marks.", "The HSE06 gap, against AlScN, AlBN, AlYN and ZnMgO films: 12% off on 13 values (mark 10%); the changes are 39% off; 7 of 8 go the right way. This missed our marks.", "The dopant's share past which rock salt is lower than wurtzite, against where it first appears in films: 33% off on 4 values (mark 25%). This missed our marks. It's 49% against 35 to 40% in AlScN, 37% against 58% in ZnMgO, and 19% against 30% in AlCrN.", "Other dopants weren't checked, nor the effects of vacancies or strain.", "VASP's r²SCAN+rVV10 differs by 1% on 7 energies (of 339 meV per formula unit on average).", "In undoped crystals, on 33 energies (of 350 meV per formula unit on average), the differences from the RPA are 3% for r²SCAN+rVV10, 5% for r²SCAN, 9% for PBEsol, 6% for LDA and 4% for HSE06.", "A doped cell's stress-free phases are searched twice, the second time harder. So a lower form may remain.", "Another quasi-random arrangement of the dopants changed 36 energies between phases by 5% on average, and 27 meV per formula unit at most."], "energy_over_the_wurtzite_phase_meV_per_formula_unit": {"layered hexagonal (held flat)": {"r²SCAN+rVV10": 229.7, "r²SCAN": 239.3, "PBEsol": 207.4, "LDA": 210.6, "HSE06": 236.8, "methods_agree_on_the_sign": "yes"}, "rock salt": {"r²SCAN+rVV10": 413.2, "r²SCAN": 462.4, "PBEsol": 383.8, "LDA": 379.9, "HSE06": 474.6, "methods_agree_on_the_sign": "yes"}, "zinc blende": {"r²SCAN+rVV10": 67.8, "r²SCAN": 66.9, "PBEsol": 61.8, "LDA": 63.2, "HSE06": 71.8, "methods_agree_on_the_sign": "yes"}}, "lowest_of_these": {"r²SCAN+rVV10": "wurtzite", "r²SCAN": "wurtzite", "PBEsol": "wurtzite", "LDA": "wurtzite", "HSE06": "wurtzite"}, "changes": {"from": "GaN with Sc on 25% of the cation sites, stress-free", "the layered hexagonal (held flat) phase's energy over the wurtzite phase's, in meV per formula unit": {"r²SCAN+rVV10": -38.5, "r²SCAN": -39.5, "PBEsol": -40.9, "LDA": -41.5, "HSE06": -39.3, "methods_agree_on_the_sign": "yes"}, "the rock salt phase's energy over the wurtzite phase's, in meV per formula unit": {"r²SCAN+rVV10": -59.2, "r²SCAN": -66.4, "PBEsol": -63.0, "LDA": -63.7, "HSE06": -62.2, "methods_agree_on_the_sign": "yes"}, "the zinc blende phase's energy over the wurtzite phase's, in meV per formula unit": {"r²SCAN+rVV10": 15.9, "r²SCAN": 15.3, "PBEsol": 15.0, "LDA": 16.1, "HSE06": 15.2, "methods_agree_on_the_sign": "yes"}, "the wurtzite phase's gap, in eV": {"r²SCAN+rVV10": -0.17, "r²SCAN": -0.17, "PBEsol": -0.17, "LDA": -0.22, "HSE06": -0.19, "methods_agree_on_the_sign": "yes"}, "the wurtzite phase's last filled and first empty levels, in eV": {"HSE06": [-0.06, -0.25]}}, "phases": {"wurtzite": {"search": "PET-MAD relaxed 51 starts, of which 51 kept this phase, and r²SCAN+rVV10 refined 2.", "r²SCAN+rVV10": {"a_A": 3.329, "c_A": 5.213, "c_over_a": 1.566, "mean_u": 0.3883, "least_and_most_buckling_of_a_column_A": [0.38, 0.67], "volume_per_cation_site_A3": 25.02, "by_element": {"Ga": {"coordination": 4.0, "bond_A": 1.963, "bader_charge_e": 1.64}, "Gd": {"coordination": 4.0, "bond_A": 2.239, "bader_charge_e": 1.88}, "Sc": {"coordination": 4.0, "bond_A": 2.086, "bader_charge_e": 1.89}, "N": {"coordination": 3.8, "bond_A": 1.998, "bader_charge_e": -1.72}}}, "r²SCAN": {"a_A": 3.335, "c_A": 5.231}, "PBEsol": {"a_A": 3.329, "c_A": 5.213}, "LDA": {"a_A": 3.3, "c_A": 5.161}, "gap_eV": {"r²SCAN+rVV10": 2.66, "r²SCAN": 2.66, "PBEsol": 2.21, "LDA": 2.37, "HSE06": 3.47}}, "layered hexagonal (held flat)": {"r²SCAN+rVV10": {"a_A": 3.477, "c_A": 4.627, "c_over_a": 1.331, "mean_u": 0.5, "least_and_most_buckling_of_a_column_A": [0.0, 0.0], "volume_per_cation_site_A3": 24.22, "by_element": {"Ga": {"coordination": 3.9, "bond_A": 1.994, "bader_charge_e": 1.66}, "Gd": {"coordination": 4.7, "bond_A": 2.265, "bader_charge_e": 1.88}, "Sc": {"coordination": 4.6, "bond_A": 2.127, "bader_charge_e": 1.9}, "N": {"coordination": 3.9, "bond_A": 2.039, "bader_charge_e": -1.74}}}, "r²SCAN": {"a_A": 3.48, "c_A": 4.655}, "PBEsol": {"a_A": 3.48, "c_A": 4.614}, "LDA": {"a_A": 3.45, "c_A": 4.567}, "gap_eV": {"r²SCAN+rVV10": 1.77, "r²SCAN": 1.76, "PBEsol": 1.36, "LDA": 1.54, "HSE06": 2.51}, "last_filled_and_first_empty_levels'_shifts_from_the_wurtzite_phase_eV": {"HSE06": [0.82, -0.14]}}, "rock salt": {"search": "PET-MAD relaxed 51 starts, of which 51 kept this phase, and r²SCAN+rVV10 refined 4.", "r²SCAN+rVV10": {"a_A": 4.385, "volume_per_cation_site_A3": 21.08, "by_element": {"Ga": {"coordination": 5.3, "bond_A": 2.115, "bader_charge_e": 1.67}, "Sc": {"coordination": 5.8, "bond_A": 2.211, "bader_charge_e": 1.92}, "Gd": {"coordination": 5.9, "bond_A": 2.332, "bader_charge_e": 1.92}, "N": {"coordination": 5.4, "bond_A": 2.15, "bader_charge_e": -1.75}}}, "r²SCAN": {"a_A": 4.431}, "PBEsol": {"a_A": 4.379}, "LDA": {"a_A": 4.339}, "gap_eV": {"r²SCAN+rVV10": 1.9, "r²SCAN": 2.14, "PBEsol": 1.36, "LDA": 1.41, "HSE06": 2.63}, "last_filled_and_first_empty_levels'_shifts_from_the_wurtzite_phase_eV": {"HSE06": [0.59, -0.25]}}, "zinc blende": {"search": "PET-MAD relaxed 51 starts, of which 51 kept this phase, and r²SCAN+rVV10 refined 2.", "r²SCAN+rVV10": {"a_A": 4.65, "volume_per_cation_site_A3": 25.14, "by_element": {"Ga": {"coordination": 4.0, "bond_A": 1.967, "bader_charge_e": 1.61}, "Sc": {"coordination": 4.0, "bond_A": 2.075, "bader_charge_e": 1.87}, "Gd": {"coordination": 4.0, "bond_A": 2.237, "bader_charge_e": 1.86}, "N": {"coordination": 3.8, "bond_A": 2.001, "bader_charge_e": -1.7}}}, "r²SCAN": {"a_A": 4.661}, "PBEsol": {"a_A": 4.65}, "LDA": {"a_A": 4.607}, "gap_eV": {"r²SCAN+rVV10": 2.55, "r²SCAN": 2.55, "PBEsol": 2.11, "LDA": 2.28, "HSE06": 3.37}, "last_filled_and_first_empty_levels'_shifts_from_the_wurtzite_phase_eV": {"HSE06": [-0.1, -0.2]}}}, "r²SCAN+rVV10_structure_of_the_wurtzite_phase": {"cell_A": [[9.988, 0.0, 0.0], [0.0, 11.533, 0.0], [0.0, 0.0, 10.426]], "fractional_positions": {"Ga": "0.0016 0.0025 0.0007; 0.1632 0.2475 0.0087; 0.9999 0.1605 0.2511; 0.1637 0.4048 0.2541; 0.9953 0.9976 0.5010; 0.1574 0.2454 0.4992; 0.9982 0.1520 0.7518; 0.9998 0.4912 0.0113; 0.1619 0.9221 0.2544; 0.9995 0.5038 0.5032; 0.1613 0.7536 0.5126; 0.9921 0.6726 0.7544; 0.1633 0.9193 0.7475; 0.3348 0.1728 0.2608; 0.5044 0.4103 0.2619; 0.5086 0.2460 0.5026; 0.3311 0.4966 0.0174; 0.4991 0.7598 0.9982; 0.5068 0.9236 0.2540; 0.5061 0.7558 0.5028; 0.4993 0.9173 0.7473; 0.8395 0.2420 0.0047; 0.6657 0.1630 0.2535; 0.6715 0.9975 0.5042; 0.8345 0.2355 0.5003; 0.6720 0.1561 0.7493; 0.8327 0.7612 0.9982; 0.8306 0.9259 0.2522; 0.6687 0.5061 0.5078; 0.8350 0.7537 0.5075; 0.6699 0.6845 0.7493; 0.8378 0.9176 0.7499", "Gd": "0.1714 0.4139 0.7552; 0.0013 0.6733 0.2437; 0.8357 0.4062 0.7334; 0.6639 0.5082 0.9893", "Sc": "0.1646 0.7524 0.9795; 0.3248 0.0012 0.0113; 0.4961 0.2493 0.9972; 0.3328 0.9959 0.4803; 0.3313 0.1557 0.7390; 0.4982 0.4161 0.7330; 0.3362 0.6782 0.2411; 0.3324 0.5023 0.4765; 0.3429 0.6702 0.7431; 0.6700 0.9975 0.9925; 0.8300 0.4055 0.2597; 0.6628 0.6759 0.2534", "N": "0.9997 0.0005 0.1904; 0.1662 0.2420 0.1976; 0.9985 0.1597 0.4373; 0.1520 0.4091 0.4445; 0.9997 0.9937 0.6878; 0.1527 0.2308 0.6832; 0.0025 0.1649 0.9424; 0.1677 0.4159 0.9718; 0.0033 0.4833 0.1979; 0.1787 0.7722 0.1752; 0.9994 0.6693 0.4587; 0.1499 0.9109 0.4411; 0.0047 0.5203 0.6872; 0.1585 0.7544 0.7061; 0.9842 0.6575 0.9498; 0.1581 0.9259 0.9336; 0.3337 0.0061 0.2199; 0.5014 0.2489 0.2015; 0.3339 0.1787 0.4496; 0.5151 0.4111 0.4523; 0.3321 0.9844 0.6822; 0.5131 0.2384 0.6901; 0.3212 0.1680 0.9411; 0.4753 0.4152 0.9327; 0.3342 0.4909 0.2140; 0.5014 0.7679 0.1851; 0.3322 0.6853 0.4460; 0.5165 0.9142 0.4400; 0.3402 0.5078 0.6706; 0.5116 0.7605 0.6875; 0.3443 0.6587 0.9507; 0.4903 0.9181 0.9351; 0.6659 0.0047 0.1936; 0.8332 0.2341 0.1933; 0.6680 0.1608 0.4416; 0.8324 0.4122 0.4674; 0.6678 0.9938 0.6950; 0.8361 0.2161 0.6826; 0.6758 0.1702 0.9368; 0.8494 0.4024 0.9525; 0.6597 0.4996 0.2063; 0.8202 0.7705 0.1837; 0.6708 0.6688 0.4529; 0.8330 0.9167 0.4419; 0.6594 0.5217 0.7015; 0.8354 0.7574 0.6939; 0.6666 0.6975 0.9361; 0.8480 0.9188 0.9361"}}, "run_times": ["one phase's search with PET-MAD, and its r²SCAN+rVV10 relaxations in our DFT code, 6 runs (96 atoms): 135 to 344 s each on 8 vCPUs (AMD EPYC).", "one route's r²SCAN+rVV10 relaxations and elastic bands in our DFT code, with starts and steps from PET-MAD (96 atoms): 936 s on 8 vCPUs (AMD EPYC).", "r²SCAN+rVV10 single points in our DFT code, with a search for lower electronic states and Bader charges (96 atoms): 682 s on 16 vCPUs (AMD EPYC).", "the phases, bands and saddle relaxed again in r²SCAN, in our DFT code, with steps from PET-MAD (96 atoms): 714 s on 8 vCPUs (AMD EPYC).", "r²SCAN single points in our DFT code, with a search for lower electronic states (96 atoms): 300 s on 16 vCPUs (AMD EPYC).", "the phases, bands and saddle relaxed again in PBEsol, in our DFT code, with steps from PET-MAD (96 atoms): 760 s on 8 vCPUs (AMD EPYC).", "PBEsol single points in our DFT code, with a search for lower electronic states (96 atoms): 140 s on 16 vCPUs (AMD EPYC).", "the phases, bands and saddle relaxed again in LDA, in our DFT code, with steps from PET-MAD (96 atoms): 599 s on 8 vCPUs (AMD EPYC).", "LDA single points in our DFT code, with a search for lower electronic states (96 atoms): 184 s on 16 vCPUs (AMD EPYC).", "HSE06 single points in our DFT code, with a search for lower electronic states (96 atoms): 45 s on one H200."]}